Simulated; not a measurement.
{"formula": "Fe3(PO4)4", "space_group": "P2_1/c", "property": "magnetic ground state among collinear orders", "method": {"name": "r²SCAN+U (U = 2.5 eV on Fe)", "program": "dft", "known_error": "On oxides and halides with a U in our tests, it told rightly whether a magnet has a net moment or is an antiferromagnet in 158 of 184, missed measured ordered moments by 0.3 μB on average, and gave an order to 10 of 11 that really have none. Its competing phases and elements may have used any of our builds. Put on one zero, their energies agreed within 0.13 meV per atom in nine of ten, but about one magnetic run in fifty ended in another state."}, "notes": ["The moments are spins alone, and a site's is that within a sphere whose radius is about 0.4 of its atom's shortest bond.", "A label such as Fe1 counts that element's sites, in the structure's order.", "The polarisation is averaged over about 0.1 eV."], "caution": "Some of these results are doubtful; see the notes after them.", "structure": {"cell": {"a": 7.757, "b": 4.935, "c": 15.79, "beta": 110.32}, "sites": [["Fe", "2a", 0, 0, 0], ["Fe", "4e", 0.3365, 0.17, 0.2983], ["P", "4e", 0.0128, 0.5059, 0.1428], ["P", "4e", 0.4336, 0.1323, 0.117], ["O", "4e", 0.0517, 0.6908, 0.9359], ["O", "4e", 0.0447, 0.7894, 0.1125], ["O", "4e", 0.1274, 0.0038, 0.3086], ["O", "4e", 0.2043, 0.0615, 0.7127], ["O", "4e", 0.258, 0.1026, 0.0353], ["O", "4e", 0.4067, 0.022, 0.2036], ["O", "4e", 0.4132, 0.053, 0.8908], ["O", "4e", 0.5128, 0.5679, 0.8786]], "relaxed_in": "r²SCAN+U (U = 2.5 eV on Fe)", "starting_structure": "a calculated one from the Alexandria database"}, "values": {"magnetic_order": "ferromagnetic", "kind_of_order_is_decided_in_this_method": true, "net_moment_μB_per_formula_unit": 12.0, "magnetisation_T": 0.49, "site_moments_μB": {"Fe1": 3.89, "Fe2": 3.7, "O2": -0.09, "O3": 0.05, "O4": -0.11, "O5": -0.07}, "spin_polarisation_at_fermi_level_percent": 100, "whole_band_gap_of_the_insulating_spin_eV": 2.61, "list_of_orders": [{"order": "spins opposed in none of the Fe2–Fe2 pairs at 4.03 Å, all of the Fe1–Fe2 pairs at 4.73 Å and all at 5.09 Å", "energy_meV_per_magnetic_atom": -30}, {"order": "spins opposed in none of the Fe2–Fe2 pairs at 4.03 Å, all of the Fe1–Fe2 pairs at 4.73 Å and none at 5.09 Å", "energy_meV_per_magnetic_atom": -19.9}, {"order": "spins opposed in none of the Fe2–Fe2 pairs at 4.03 Å, none of the Fe1–Fe2 pairs at 4.73 Å and all at 5.09 Å", "energy_meV_per_magnetic_atom": -4.8}, {"order": "spins opposed in all of the Fe2–Fe2 pairs at 4.03 Å, all of the Fe1–Fe2 pairs at 4.73 Å and none at 5.09 Å", "energy_meV_per_magnetic_atom": -2.6}, {"order": "parallel spins", "energy_meV_per_magnetic_atom": 0}]}, "ground_state": {"method": "r²SCAN+U", "program": "dft", "energy_above_hull_meV_per_atom": 148}, "notes_on_the_results": {"notes": ["By their coarse meshes of k-points, the list's energies can be several meV off.", "This is the lowest state found from 24 collinear starts. The list's distances and energies, per Fe, are from rougher runs with fewer k-points, on one structure from earlier in the search, far from the final one. With the two compared states relaxed and with the full k-points, the best other state lies 12.9 meV per Fe higher. The list leaves out further states, from +5.3 up.", "The electrons with a U may settle in several states, and this is the lowest that a search found in this cell.", "It is a half-metal, with its gap in the minority spin.", "The crystal comes out as a metal with its U, which suits insulators: a U favours moments, and an order of charges or orbitals that would open a gap can be missed."]}}